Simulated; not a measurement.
{"formula": "Sr7GeN6", "space_group": "Pbcn", "property": "point defect", "of": {"defect": "Sm on Sr's site", "site": ["Sr", "8d", 0.205, 0.3914, 0.1228]}, "method": {"name": "HSE06 supercell at one k-point, with the atoms held where r²SCAN left them after a search in PBEsol, and corrected for its size, with the 4f electrons of Sm held in the core, as many as Sm³⁺ has", "program": "VASP 6.6.1, with our DFT code for the band gap and the permittivities, and pydefect 0.10.1 for the correction", "known_error": "This sort of defect wasn't checked systematically, but donors' levels deeper than 0.1 eV were 0.3 eV from measured ones on average, and anion vacancies' 0.5 eV; any level at which the 4f shell of Sm gains or loses an electron is missing, and so is any charge that needs one."}, "notes": ["Only the nearest neighbours are listed, so longer bonds may be left out.", "A shallow level's depth isn't the hybrid's own, since the model takes its mass and permittivity from the study in r²SCAN.", "The remaining notes are on the crystal's structure and ground state.", "The gap in r²SCAN is typically 20 to 30% too narrow, by our tests."], "caution": "Some of these results are doubtful; see the notes after them.", "structure": {"cell": {"a": 11.555, "b": 6.565, "c": 13.832}, "sites": [["Sr", "4c", 0, 0.0624, 0.25], ["Sr", "8d", 0.0383, 0.2367, 0.5211], ["Sr", "8d", 0.205, 0.3914, 0.1228], ["Sr", "8d", 0.2253, 0.3555, 0.8741], ["Ge", "4c", 0, 0.5725, 0.25], ["N", "8d", 0.0448, 0.4043, 0.3559], ["N", "8d", 0.1264, 0.2572, 0.7091], ["N", "8d", 0.1661, 0.0945, 0.9975]], "relaxed_in": "r²SCAN", "starting_structure": "a measured one from the Crystallography Open Database"}, "values": {"host_band_gap_eV": 2.15, "stable_charges": [1, 0], "transition_levels": [{"charges": "+1/0", "above_valence_band_eV": 2.14, "below_conduction_band_eV": 0.01, "kind": "shallow donor"}]}, "ground_state": {"method": "r²SCAN", "program": "our DFT code", "energy_above_hull_meV_per_atom": 0, "magnetic_order": "none"}, "notes_on_the_results": {"notes": ["Charges from +1 to −1 were calculated, in a supercell of 112 atoms whose images lie 13.1 Å apart. There, at one mean-value k-point, away from Γ, VASP relaxed twelve defect structures with PBEsol, and then, with r²SCAN, the best at each charge that the defect held. A relaxation stops, often at its first step in the second functional, once it is predicted to gain under 4 meV more in the first or 8 meV in the second, and that gain is counted. One that runs out of steps may have up to 50 meV left. The size correction (after Kumagai and Oba) uses a static permittivity of 17 to 20 by axis. Of three sites it is on the one that is lowest at a charge of +1, by 0.01 and 0.76 eV in PBEsol. Its other charges were started only there, and on another site its levels may differ. Of the four sites that Sr has, only three were calculated.", "VASP then ran HSE06 on two of the defect's structures and on the perfect cell, with the atoms held. Those are the states that were stable in r²SCAN or might become so, and the hybrid hasn't tested any other charge. The valence-band top is the perfect cell's highest level, moved by r²SCAN's step from its k-point to the true top, and the gap of 2.2 eV is HSE06's by our DFT code.", "As the Fermi level rises through the gap, the defect's charge goes from +1 to 0. (+1/0) is shallow: no deeper state of its electron was found, and a hydrogen-like model with a calculated band mass of 0.31 free-electron masses binds it by roughly 0.012 eV. No negative state was found to be stable in the gap.", "Counting from the valence-band top, the study from r²SCAN's energies, in the same gap, has (+1/0) shallow, about 0.012 eV from the conduction-band bottom by a hydrogen-like model.", "At a charge of +1, it has 5 N at 2.34 to 2.87 Å, where Sr had 5 N at 2.48 to 2.90 Å.", "In HSE06 some of the charge is in a band at a charge of 0, so that state is left out.", "The 4f electrons of Sm are held in the core, so any band edge, level or trapping that they would bring is left out. At a charge of −1 the extra electrons spread widely from each of the search's usual starting structures that settled in PBEsol, whose conduction band lies too low. So four distorted starting structures were relaxed again at a k-point where that band lies 0.57 eV higher. None gave a settled structure with those electrons localised in the gap. A DX centre isn't ruled out.", "These further numbers aren't settled. A state at a charge of 0 isn't counted, since some of the charge is in a band. If it is counted, then by HSE06's own states, at +1 and 0, (+1/0) lies 0.25 eV inside the conduction band. The energy of so spread an electron depends on the cell. At its one k-point, the perfect crystal's lowest empty level lies 0.43 eV above the conduction-band bottom, and the electron gains up to 0.06 eV by exchange with itself."]}, "run_times": {"this_property": ["Our DFT code, r²SCAN single point (56 atoms, 8 k-points): 30 s on 4 vCPUs (AMD EPYC).", "Our DFT code, HSE06 single point with band energies (56 atoms, 6 k-points, bands at 1 k-point): 3.9 min on 32 vCPUs (AMD EPYC).", "Our DFT code, r²SCAN single point with band energies (56 atoms, 45 k-points, bands at 4 k-points): 21 s on 16 vCPUs (AMD EPYC).", "Our DFT code, r²SCAN DFPT Γ-point phonons, permittivity and Born charges with their ground state (56 atoms, 16 k-points, further k-points of its own for the field's response): 6.5 min on 16 vCPUs (AMD EPYC).", "pydefect, finite-size charge corrections, 12 runs: 2 to 4 s each on 4 vCPUs (AMD EPYC), summing to 26 s.", "Its runs, timed or not, include those on the perfect crystal, and the semilocal search for the defect's structures."]}}